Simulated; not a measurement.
{"formula": "LiBi3S5", "space_group": "C2/m", "property": "relaxed structure and formation energy", "method": {"name": "r²SCAN", "program": "dft", "known_error": "On compounds other than oxides and halides in our tests, it missed measured formation enthalpies by 0.06 eV per atom and volumes by 1.6% on average. Its competing phases and elements may have used any of our builds. Put on one zero, their energies agreed within 0.13 meV per atom in nine of ten, but about one magnetic run in fifty ended in another state."}, "notes": ["A learned potential took the relaxation's first steps, and DFT finished it. No distortion of lower symmetry was looked for, except any that an order of spins or orbitals brings, so the crystal may be unstable against one.", "The values with spin–orbit coupling rest on a further run, with no atom moved. All the others leave it out. In our tests on four compounds of Pb, formation energies lay 0.12 eV per atom below measured enthalpies on average without the coupling, and 0.03 below with it.", "The hull is built from a list of measured and predicted phases of these elements, in the same method. Most of those were relaxed by a learned potential and then loosely by DFT, which in a few left the potential's cell as it was.", "Without spin–orbit coupling, which lowers free atoms of Tl, Pb, Bi and Po, the cohesive energy is too high.", "A label such as Li1 counts that element's sites, in the structure's order.", "The formation energy is relative to bcc Li, rhombohedral Bi and orthorhombic S₈.", "Our list of phases has no other structure of this formula, so none was compared.", "Without spin–orbit coupling, the gap in r²SCAN of a compound of Pb, Bi or Po can be far wider than the real one, as it is in PbTe and Bi₂Te₃.", "With spin–orbit coupling a gap in r²SCAN is usually too narrow, so it needn't be nearer the real one than the gap without."], "values": {"formation_energy_eV_per_atom": -0.621, "energy_above_hull_meV_per_atom": 0, "cohesive_energy_eV_per_atom": 3.2, "band_gap_eV": 1.52, "gap_is_direct": true, "least_direct_gap_eV": 1.52, "density_g_per_cm3": 6.0, "volume_Å3_per_atom": 24.41, "magnetic_order": "none", "formation_energy_with_spin_orbit_eV_per_atom": -0.512, "band_gap_with_spin_orbit_eV": 0.81, "least_direct_gap_with_spin_orbit_eV": 0.81, "dimensions_of_bonding": 3, "is_polar": false, "nearest_neighbours_Å": {"Li–S": 2.53, "Bi–S": 2.58}, "neighbours": {"Li1": "6 S (2 at 2.53 and 4 at 2.80 Å) [LiS₆ octahedron, uneven bonds, angles 83 to 97°]", "Li2": "6 S (2 at 2.67 and 4 at 2.83 Å) [LiS₆ octahedron]", "Bi1 and Bi2": "6 S at 2.65 to 3.03 Å [BiS₆ octahedron, uneven bonds, angles 81 to 99°]", "Bi3": "5 S (1 at 2.58, 2 at 2.79 and 2 at 2.88 Å)", "S1": "1 Li at 2.53 Å and 3 Bi (1 at 2.65 and 2 at 2.79 Å)", "S2": "4 Bi (2 at 2.82, 1 at 2.91 and 1 at 3.03 Å) and 2 Li at 2.83 Å", "S3": "3 Bi (1 at 2.75 and 2 at 2.76 Å)", "S4": "3 Bi (1 at 2.58 and 2 at 2.88 Å) and 2 Li at 2.80 Å", "S5": "1 Li at 2.67 Å and 4 Bi (2 at 2.82 and 2 at 2.91 Å)"}, "shortest_distances_of_other_pairs_Å": {"Li–Bi": 3.97}, "lowest_mixture_of_other_formulas": [{"formula": "Li3Bi7S12", "space_group": "C2/m", "share_of_atoms": 0.611, "formation_energy_eV_per_atom": -0.662, "structure_is_by_analogy": true}, {"formula": "LiBi5S8", "space_group": "C2", "share_of_atoms": 0.389, "formation_energy_eV_per_atom": -0.554, "structure_is_by_analogy": true}], "energy_above_that_mixture_meV_per_atom": -2}, "structure": {"cell": {"a": 13.141, "b": 4.006, "c": 16.744, "beta": 94.5}, "sites": [["Li", "2a", 0, 0, 0], ["Li", "2d", 0, 0.5, 0.5], ["Bi", "4i", 0.0223, 0, 0.2814], ["Bi", "4i", 0.2395, 0, 0.6061], ["Bi", "4i", 0.2816, 0, 0.1054], ["S", "4i", 0.0725, 0, 0.8645], ["S", "4i", 0.1313, 0, 0.4477], ["S", "4i", 0.3447, 0, 0.7547], ["S", "4i", 0.3535, 0, 0.9666], ["S", "4i", 0.3995, 0, 0.3553]], "relaxed_in": "r²SCAN", "before_relaxation": {"source": "a calculated one from the Open Quantum Materials Database", "space_group": "C2/m", "cell": {"a": 13.172, "b": 4.011, "c": 16.768, "beta": 94.17}, "sites": [["Li", "2a", 0, 0, 0], ["Li", "2d", 0, 0.5, 0.5], ["Bi", "4i", 0.0246, 0, 0.2806], ["Bi", "4i", 0.2376, 0, 0.6059], ["Bi", "4i", 0.2801, 0, 0.1058], ["S", "4i", 0.0727, 0, 0.8647], ["S", "4i", 0.1324, 0, 0.4473], ["S", "4i", 0.3409, 0, 0.756], ["S", "4i", 0.3547, 0, 0.9662], ["S", "4i", 0.4046, 0, 0.3577]]}}, "notes_on_the_results": {"notes": ["Through its 6 S, Li1 shares edges with 2 Li and 6 Bi, and corners with 6 Bi. Through its 6 S, Li2 shares edges with 2 Li and 10 Bi, and corners with 4 Bi. Through its 6 S, Bi1 shares edges with 2 Li and 5 Bi, and corners with 1 Li and 5 Bi (Bi–S–Bi 116 to 179°). Through its 6 S, Bi2 shares edges with 3 Li and 7 Bi, and corners with 2 Li and 3 Bi (Bi–S–Bi 168 to 179°). Through its 5 S, Bi3 shares edges with 3 Li and 4 Bi, and corners with 2 Li and 2 Bi (Bi–S–Bi 116°).", "The relaxed crystal is itself among the listed phases, one from OQMD.", "No moments survive from a start with parallel spins.", "The band gap is direct, at a point near k = (0.86, 0, −0.18). Here k is in the reciprocal axes of the conventional cell."]}, "run_times": {"relaxation_and_ground_state": ["The learned potential PET-MAD, first guess at the structure, which DFT may not use (18 atoms): 15 s on 4 vCPUs (Intel Xeon).", "r²SCAN single point, 2 runs (18 atoms): 15 s (15 k-points) and 34 s (24 k-points, spin-polarised) on 4 vCPUs (Intel Xeon).", "r²SCAN single point (18 atoms, 108 k-points): 15 s on 16 vCPUs (Intel Xeon).", "r²SCAN relaxation (18 atoms, 24 k-points, 7 steps): 17 s on 16 vCPUs (Intel Xeon).", "r²SCAN single point with band energies, 4 runs (18 atoms, 24 k-points): from 10 s (bands at 22 k-points) to 11 s (bands at 33 k-points) on 16 vCPUs (Intel Xeon), summing to 43 s.", "r²SCAN single point with band energies (18 atoms, 24 k-points, bands at 11 k-points): 26 s on 4 vCPUs (Intel Xeon).", "r²SCAN+SOC single point with band energies, 2 runs (18 atoms, 15 k-points): 19 s (with a search for the band edges over many further k-points) and 25 s (bands at 14 k-points) on 16 vCPUs.", "Together these used 38 vCPU-minutes."]}}